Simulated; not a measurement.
{"formula": "Ba2TiSe4", "space_group": "P2_1/m", "property": "dielectric response", "method": {"name": "r²SCAN perturbation theory for the field, and r²SCAN+rVV10 finite displacements for the vibrations, at 0 K", "program": "dft", "known_error": "In our tests against measurements, in r²SCAN, electronic permittivities over 5, in transition metals' compounds, were typically 16% too high (12 crystals), and static ones under 20 in those compounds were 13% off (10, mostly measured at room temperature)."}, "notes": ["The indices and the reflectance, at normal incidence, hold well below the gap and above the vibrations, and the polarisability is by Clausius and Mossotti's relation. A single permittivity is a mean over directions, and the single index and the reflectance follow from the mean electronic permittivity. The principal indices are listed lowest first, and the birefringence is their spread.", "Tensors have x along a and y in the plane of a and b, and a Born tensor is that of the atom at its site's listed position, with a row for each direction of the field. An element's sites are numbered in the structure's order.", "The listed frequencies are harmonic, at Γ and transverse, with each degenerate set given once. Stability away from Γ wasn't calculated.", "The remaining notes are on the crystal's structure and ground state.", "The gap in r²SCAN+rVV10 is typically 20 to 30% too narrow, by our tests."], "values": {"static_permittivity": 12.4, "electronic_permittivity": 5.59, "ionic_permittivity": 6.79, "refractive_index": 2.37, "principal_refractive_indices": [2.325, 2.349, 2.421], "birefringence": 0.096, "reflectance_below_the_gap": 0.165, "electronic_polarisability_Å3_per_formula_unit": 31.3, "static_permittivity_tensor": [[10.4, 0, 0.2], [0, 16.4, 0], [0.2, 0, 10.3]], "electronic_permittivity_tensor": [[5.51, 0, -0.03], [0, 5.86, 0], [-0.03, 0, 5.42]], "born_charges_e": [{"site": "Ba1", "mean": 2.4, "tensor": [[2.76, 0, -0.36], [0, 2.42, 0], [-0.05, 0, 2.01]]}, {"site": "Ba2", "mean": 2.89, "tensor": [[2.52, 0, 0.18], [0, 2.6, 0], [-0.12, 0, 3.54]]}, {"site": "Ti", "mean": 2.28, "tensor": [[2.4, 0, -0.08], [0, 2.29, 0], [-0.06, 0, 2.16]]}, {"site": "Se1", "mean": -2.02, "tensor": [[-2.81, 0, 0.87], [0, -1.33, 0], [1.03, 0, -1.92]]}, {"site": "Se2", "mean": -1.94, "tensor": [[-1.6, 0, -0.36], [0, -1.41, 0], [-0.59, 0, -2.8]]}, {"site": "Se3", "mean": -1.8, "tensor": [[-1.63, -0.32, -0.12], [-0.32, -2.28, -0.19], [-0.1, -0.09, -1.49]]}], "infrared_active_frequencies_cm-1": [44, 58, 66, 69, 83, 94, 101, 102, 106, 109, 110, 118, 130, 155, 233, 349, 362, 370], "permittivity_that_each_adds": [2.5, 0.02, 0.0, 0.41, 0.05, 0.59, 0.96, 0.14, 1.02, 0.14, 0.27, 0.2, 0.03, 0.04, 0.02, 0.13, 0.13, 0.12], "other_optical_frequencies_cm-1": [49, 51, 60, 61, 70, 71, 74, 83, 88, 93, 98, 103, 107, 117, 119, 132, 152, 232, 350, 359, 369], "highest_polar_longitudinal_frequency_cm-1": 383}, "structure": {"cell": {"a": 7.06, "b": 7.023, "c": 9.27, "beta": 109.28}, "sites": [["Ba", "2e", 0.2087, 0.25, 0.0408], ["Ba", "2e", 0.2935, 0.25, 0.5792], ["Ti", "2e", 0.791, 0.25, 0.2096], ["Se", "2e", 0.5793, 0.25, 0.3633], ["Se", "2e", 0.6269, 0.25, 0.9398], ["Se", "4f", 0.0157, 0.5088, 0.2754]], "relaxed_in": "r²SCAN+rVV10", "starting_structure": "a calculated one from the Alexandria database"}, "ground_state": {"method": "r²SCAN+rVV10", "program": "dft", "energy_above_hull_meV_per_atom": 0, "magnetic_order": "none"}, "notes_on_the_results": {"notes": ["Of the 6.79 that the ions add to the mean permittivity, 2.50 comes from the vibration at 44 cm⁻¹ (kinetic energy 73% Se and 26% Ba), 1.02 from that at 106 cm⁻¹ (52% Ba and 47% Se) and 0.96 from that at 101 cm⁻¹ (79% Ba and 20% Se). The polar vibrations' mean frequency, weighted by what each adds and taken over inverse squares, is 62 cm⁻¹.", "The lowest optical vibration's kinetic energy is 73% Se and 26% Ba, and the highest one's 75% Ti and 24% Se.", "The structure's symmetry forbids piezoelectricity."]}, "run_times": {"this_property": ["r²SCAN+rVV10 finite-difference Γ-point phonons with their ground state (14 atoms, 36 k-points): 2.2 min on 16 vCPUs (AMD EPYC).", "r²SCAN DFPT permittivity and Born charges with their ground state (14 atoms, 36 k-points, further k-points of its own for the field's response): 55 s on 16 vCPUs (AMD EPYC).", "Together these used 50 vCPU-minutes."]}}